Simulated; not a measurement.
{"formula": "C8H22I4N2Pb", "space_group": "P2_1/c", "property": "refractive index and optical absorption", "method": {"name": "r²SCAN+rVV10 by independent particles, moved to HSE06's gap, without excitons, local fields, phonons or spin–orbit coupling", "program": "dft", "known_error": "In our tests on 54 crystals with direct gaps over 1.2 eV, it missed the refractive index measured below the gap by 3% on average, while Abbe numbers were about a quarter too high, and absorption near the edge was often only half the measured."}, "notes": ["Local fields would lower the index and the absorption most for light polarised perpendicular to its layers. In our tests on four layered semiconductors, that index less the one within the layers was 0.2 to 0.6 too high, so a large birefringence may be half the real one, and a small one many times too small or of the wrong sign. If p, d or f levels of Pb and I form a band edge, spin–orbit coupling mixes them, which can shrink the spread between polarisations.", "The onsets share the error of HSE06's gap. In our tests on ten halides of Tl or Pb, HSE06 without spin–orbit coupling missed the measured gap by 0.3 eV on average, either way.", "If this is a halide perovskite, its gap with the coupling is far too narrow: in our tests by 0.5 eV with germanium, and in static cubic cells by 1.1 to 2.1 with tin and 1.5 with lead.", "The remaining notes are on the crystal's structure and ground state.", "Without spin–orbit coupling, the gap in r²SCAN+rVV10 of a halide of Tl or Pb is typically about 10% too narrow.", "With spin–orbit coupling a gap in r²SCAN+rVV10 is usually too narrow, so it needn't be nearer the real one than the gap without."], "caution": "Some of these results are doubtful; see the notes after them.", "structure": {"cell": {"a": 13.538, "b": 8.207, "c": 9.015, "beta": 106.07}, "sites": [["N", "4e", 0.2051, 0.0134, 0.4968], ["H", "4e", 0.1465, 0.5349, 0.0355], ["H", "4e", 0.185, 0.4911, 0.878], ["H", "4e", 0.212, 0.1353, 0.5278], ["H", "4e", 0.2882, 0.7045, 0.0404], ["H", "4e", 0.2855, 0.5815, 0.2937], ["H", "4e", 0.3576, 0.5332, 0.0024], ["H", "4e", 0.3501, 0.0909, 0.7528], ["H", "4e", 0.4358, 0.7564, 0.2908], ["H", "4e", 0.4318, 0.6299, 0.5415], ["H", "4e", 0.4431, 0.1632, 0.9745], ["H", "4e", 0.502, 0.5861, 0.2492], ["Pb", "2a", 0, 0, 0], ["C", "4e", 0.3037, 0.5752, 0.0647], ["C", "4e", 0.3426, 0.541, 0.2361], ["C", "4e", 0.4452, 0.6245, 0.3087], ["C", "4e", 0.4875, 0.5896, 0.4812], ["I", "4e", 0.0458, 0.6808, 0.2102], ["I", "4e", 0.2421, 0.0702, 0.1247]], "relaxed_in": "r²SCAN+rVV10", "starting_structure": "a measured one from the Crystallography Open Database"}, "values": {"refractive_index_at_long_wavelengths": 1.93, "electronic_permittivity": 3.74, "refractive_index_at_589_nm": 2.04, "refractive_index_at_589_nm_by_polarisation": {"perpendicular to the bc plane": 1.99, "along b": 2.05, "along c": 2.07}, "birefringence_at_long_wavelengths": 0.047, "birefringence_at_589_nm": 0.083, "abbe_number": 9.9, "onset_of_direct_absorption_at_1_per_μm_eV": 2.83, "onset_above_band_gap_eV": 0.0, "onset_of_direct_absorption_at_10_per_μm_eV": 3.52, "direct_absorption_at_589_nm_per_μm": 0, "efficiency_of_an_ideal_solar_cell_0.5_μm_thick_by_direct_absorption_percent": 6.4}, "ground_state": {"method": "r²SCAN+rVV10", "program": "dft", "energy_above_hull_meV_per_atom": 44, "magnetic_order": "none"}, "notes_on_the_results": {"notes": ["Every transition is moved up by 0.31 eV, which makes the least direct gap 2.83 eV, as in HSE06. That is also its band gap.", "The transition across r²SCAN+rVV10's least direct gap, at Γ, is allowed: its Kane energy 2|p|²/m is 2.06 eV, as a mean over polarisations.", "Some polarisation reaches 1 per μm at 2.83 eV, and at 3.50 eV all of them do, a spread of 0.68 eV. The first polarisation lies along b and the last perpendicular to the bc plane, 90° apart.", "Up to 10 eV, the mean ε₂, smoothed by 0.1 eV, has peaks of 4.1 at 4.6 eV, 4.3 at 5.0 eV and 3.6 at 7.7 eV.", "Sunlight (AM1.5G) offers 2.9 mA/cm² above the band gap of 2.83 eV, of which a film 500 nm thick on a mirror, with no reflection at its front, absorbs 2.7. With only the radiative loss of a perfect absorber with that gap, a film's efficiency would be 6.4%.", "Spin–orbit coupling, which is left out, narrows the least direct gap by 0.79 eV, and may move the onsets by as much. The absorption at 589 nm could then be much stronger. The Abbe number would be lower, with the edge so near to blue light. A solar cell's efficiency could be far from this one.", "The remaining notes are on the crystal's structure and ground state.", "The ground state's band edges weren't searched for again with spin–orbit coupling, so its gap with that may be too wide."]}, "run_times": {"this_property": ["HSE06 single point with band energies (74 atoms, 8 k-points, bands at 4 k-points): 44 s on 32 vCPUs (AMD EPYC).", "r²SCAN+rVV10 single point with independent-particle optics (74 atoms, 18 k-points, 356 bands, k·p interpolation between the k-points): 71 s on 16 vCPUs (AMD EPYC).", "r²SCAN+rVV10 single point with independent-particle optics (74 atoms, 18 k-points, 1 k-point for the optics, 112 empty bands): 42 s on 16 vCPUs (AMD EPYC).", "Together these used 54 vCPU-minutes."]}}